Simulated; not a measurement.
{"formula": "RbOsOBr4", "space_group": "C2/m", "property": "orbital make-up of the electronic states", "method": {"name": "r²SCAN+rVV10, with Löwdin's projections of the states", "program": "our DFT code", "known_error": "In our tests on 61 crystals, our DFT code and VASP agreed within 0.05 eV on a centre and 1 point on a share nine times in ten, but another choice of orbitals often changes a share by 10 to 60% of itself, and typically moves a centre by 0.1 eV, or by 0.3 for an early metal's d and 0.7 for a metal's p."}, "notes": ["Our DFT code projects the states on free atoms' orbitals, made orthogonal by Löwdin's method, and our own script averages over energy, so counts and shares are approximate.", "The values leave out spin–orbit coupling.", "The remaining notes are on the crystal's structure and ground state.", "Without a U, the gap in r²SCAN+rVV10 of a compound with moments on an open d shell can be several times too narrow.", "r²SCAN+rVV10 can choose the wrong magnetic order, or give one to a crystal that really has none."], "caution": "The crystal's structure or ground state is in some doubt; see the notes after the results.", "structure": {"cell": {"a": 12.967, "b": 3.764, "c": 7.9, "beta": 108.75}, "sites": [["Rb", "2a", 0, 0, 0], ["Os", "2d", 0, 0.5, 0.5], ["O", "2c", 0, 0, 0.5], ["Br", "4i", 0.3507, 0, 0.2031], ["Br", "4i", 0.3588, 0, 0.6507]], "relaxed_in": "r²SCAN+rVV10", "starting_structure": "a calculated one from the Open Quantum Materials Database"}, "values": {"filled_shells": null, "shares_of_the_band_edges_percent": null}, "ground_state": {"method": "r²SCAN+rVV10", "program": "our DFT code", "energy_above_hull_meV_per_atom": 30, "magnetic_order": "antiferromagnetic"}, "notes_on_the_results": {"notes": ["A run for this analysis departs from the ground state's: a moment differs by 0.91 μB. So one of the two isn't converged, or they are in different states. For that reason its figures, which follow, don't count as the crystal's values. Filled states per atom, of the shells that this analysis covers, with their centre, and in brackets their mean energies around the 10% and the 90% mark: Rb 4p, 6.0 electrons at −9.99 eV (−10.26 to −9.86); Os 5d, 6.2 electrons at −3.39 eV (−6.67 to −0.19); O 2p, 4.7 electrons at −5.48 eV (−8.45 to −1.88); Br 4p, 5.4 electrons at −2.23 eV (−4.61 to −0.69). Energies are from the valence-band top, and states are counted down to −12 eV, or −17 for Rb 4p. A shell may have gaps between its marks, and a little weight in a distant band can pull either one far out. The highest energy at which Rb 4p holds most of the states is −9.68 eV, with no empty range between that and the next filled states.", "A run for this analysis departs from the ground state's: a moment differs by 0.91 μB. So one of the two isn't converged, or they are in different states. For that reason its figures, which follow, don't count as the crystal's values. States within 0.3 eV of the valence-band top: 54% Br 4p, 41% Os 5d and 4% O 2p. The highest filled state itself is 56% Br 4p and 43% Os 5d. States within 0.3 eV of the conduction-band bottom: 57% Os 5d, 25% O 2p and 16% Br 4p. The lowest empty state itself is 58% Os 5d, 25% O 2p and 15% Br 4p. The analysis covers only Os 5d, O 2p and Br 4p, so any other shell, such as the s of Rb and Os, counts among the other orbitals, however large its part.", "The remaining notes are on the crystal's structure and ground state.", "The ground state leaves out spin–orbit coupling, which is strong on Os, and can change or remove the moments, and with them the order and any gap.", "A further run with spin–orbit coupling ended with markedly other moments than the ground state's, which may or may not be the coupling's doing."]}, "run_times": {"this_property": ["Our DFT code, r²SCAN+rVV10 single point with density of states, 4 runs (14 atoms, 576-point k-mesh for the density of states, spin-polarised): from 2.3 min (80 k-points) to 11 min (252 k-points) on 16 vCPUs (Intel Xeon), summing to 25 min."]}}